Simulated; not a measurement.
{"material": "Pt₂Si on BP(001)", "family": "semiconductors under one contact", "design": {"semiconductor": "BP", "face": "(001)", "contact": "Pt2Si"}, "name": "Pt₂Si on BP(001)", "semiconductor": "BP", "semiconductor_face": "(001)", "contact": "Pt2Si", "contact_structure": "ThH₂ type", "contact_space_group": "I4/mmm", "spin": "none, so any magnetic order is left out", "terminating_element": null, "segregated_element": null, "method": "Periodic cells of alternating semiconductor and contact, each with two interfaces and its own orientation of the contact, which takes the strain. The learned potential PET-MAD chose each cell's endings and arrangement. Our DFT code then relaxed all but the semiconductor's middle in r²SCAN (PAW, 480 eV). A barrier joins r²SCAN's Fermi level to the bulk's HSE06 band edges through the electrostatic potential in that middle, with spin–orbit coupling in the valence edge. It and the interface energy are means of the cell's two interfaces. The interface energy is against the bulk semiconductor and the strained contact, whose strain energy is the learned potential's, at the chemical potentials given, which are in the middle of any range that is left free, and against the pure element for any added atoms. That with no reservoir has each cell at the potentials that favour it least, of those that the two crystals allow. A relaxation has settled once its forces are under 0.12 eV/Å and the next step promises under 0.03 eV, or once they are under 0.35 eV/Å and two steps have gained under 0.03 eV.", "check_against_measurements": {"summary": "The calculated electron barriers were compared with 84 published values, for cleanly laid metals and a few silicides on 16 semiconductors, and their difference between two semiconductors under one contact was 0.42 eV off (root mean square), or 0.38 eV without two partly finished cases. Diamond, SiC, GaN and ZnO were then set aside, as their barriers had been 0.6 to 1.2 eV off in separate checks of changing the contact, and on the other eleven it was 0.30 eV off, against 0.58 eV for predicting none, with barriers that were 0.16 eV too low on average, and nearly 0.4 eV on ZnS, ZnTe and CdTe. The difference between two contacts on one III–V crystal was worse than predicting none, and so was that between two nitrides or other such compounds on Si or Ge. On Ge, counting a later comparison, six of the seven contacts that were calculated under 0.35 eV measure 0.49 to 0.60. The ordered alloys, InAs, GaSb, AlSb, AlP, BP, BAs, BeTe, CdSe, the polar faces of CdS, compound contacts on any of these but Si and Ge, hole barriers, interface energies and the effect of changing the face are unchecked.", "properties": {"electron barrier": {"bar": "missed, with an error in a change of 0.42 eV, against a bar of 0.40 and 1.50 for predicting no change, once two partly finished cases are counted", "least_change_taken_as_resolved": "0.45 eV"}}, "failed": {"a barrier's change between two contacts on one III–V crystal": "an error in a change of 0.22 eV, against a bar of 0.40 and 0.17 for predicting no change", "a barrier's change between two nitrides or other such compounds on Si or Ge": "an error in a change of 0.36 eV, against a bar of 0.40 and 0.26 for predicting no change"}}, "notes": ["with one cell, the barrier is that of the arrangement found, and another search could give a different one", "every interface is clean and at 0 K; the search lets the outer 3 to 4 Å of each crystal mix, which for a reactive metal can take up most or all of the contact, as that may be only 11 Å thick", "the search is short and can miss the lowest arrangement, and the barriers have no image lowering or band bending", "the k-mesh is shifted to leave out the zone's centre, so states at a band's very edge aren't sampled; a negative barrier means that the Fermi level lies in the band, and its size is rough", "VASP supplied the band edges' small steps from the k-mesh to the true extrema, and the spin–orbit shift"], "caution": "Some of these results are doubtful; see the notes after them.", "electron_barrier_eV": 1.37, "hole_barrier_eV": 0.58, "hse06_band_gap_eV": 1.95, "interface_energy_J_per_m2": 1.37, "interface_energy_with_no_reservoir_J_per_m2": 1.81, "values_are": "means over the cells", "cells_without_a_result": 0, "barrier_standard_error_eV": 0.14, "barrier_standard_error_is": "from the 0.14 eV by which such a contact's cells usually scatter", "chemical_potentials_against_the_elements_eV": {"B": -0.48, "P": -0.48, "Pt": -0.58, "Si": -1.16}, "cells": [{"contact_face": "(100)", "contact_strains_percent": [5.2, -3.1], "area_angstrom2": 71.9, "formula": "B70P77Pt41Si20", "electron_barrier_eV": 1.37, "hole_barrier_eV": 0.58, "interface_energy_J_per_m2": 1.37, "k_mesh": [4, 4, 1], "largest_force_eV_per_angstrom": 0.101, "relaxation_settled": true, "thickest_mixed_layer_angstrom": 0.0, "contact_atoms": 61, "contact_atoms_over_3.6_angstrom_from_the_semiconductors": 44, "structure_from_the_learned_potential": {"lattice_angstrom": [[3.205, 6.409, 0.0], [-9.614, 3.205, 0.0], [-1.263, 2.991, 38.288]], "species": ["Si", "Si", "Pt", "Si", "Pt", "Pt", "Pt", "Pt", "Pt", "Pt", "Si", "Pt", "Pt", "Pt", "Pt", "Si", "P", "P", "P", "P", "P", "P", "P", "B", "B", "B", "B", "B", "B", "B", "P", "P", "P", "P", "P", "P", "P", "B", "B", "B", "B", "B", "B", "B", "P", "P", "P", "P", "P", "P", "P", "B", "B", "B", "B", "B", "B", "B", "P", "P", "P", "P", "P", "P", "P", "B", "B", "B", "B", "B", "B", "B", "P", "P", "P", "P", "P", "P", "P", "B", "B", "B", "B", "B", "B", "B", "P", "P", "P", "P", "P", "P", "P", "B", "B", "B", "B", "B", "B", "B", "P", "P", "P", "P", "P", "P", "P", "B", "B", "B", "B", "B", "B", "B", "P", "P", "P", "P", "P", "P", "P", "B", "B", "B", "B", "B", "B", "B", "P", "P", "P", "P", "P", "P", "P", "B", "B", "B", "B", "B", "B", "B", "P", "P", "P", "P", "P", "P", "P", "B", "B", "B", "B", "B", "B", "B", "P", "P", "P", "P", "P", "P", "P", "Pt", "Si", "Si", "Pt", "Si", "Pt", "Pt", "Pt", "Pt", "Si", "Pt", "Pt", "Pt", "Si", "Pt", "Pt", "Pt", "Si", "Si", "Si", "Si", "Pt", "Pt", "Pt", "Pt", "Pt", "Pt", "Si", "Si", "Si", "Pt", "Pt", "Pt", "Pt", "Pt", "Pt", "Si", "Si", "Si", "Pt", "Pt", "Pt", "Pt", "Pt", "Pt"], "cartesian_positions_angstrom": [[-0.497, 1.93, -16.218], [-4.249, 8.215, -16.176], [-0.208, 4.458, -16.138], [-2.479, 5.35, -16.124], [-5.107, 5.836, -16.109], [-7.857, 4.282, -16.044], [2.155, 6.019, -16.018], [-1.868, 7.899, -16.071], [-2.657, 2.914, -16.019], [-5.829, 7.808, -14.444], [-6.924, 5.777, -14.39], [-0.257, 6.367, -14.211], [0.32, 2.777, -14.113], [-6.134, 3.128, -14.112], [-3.216, 6.536, -14.095], [-3.735, 3.076, -13.97], [0.022, 4.704, -12.683], [-3.262, 4.843, -12.586], [-3.237, 1.468, -12.493], [-6.426, 4.73, -12.444], [-6.378, 8.586, -12.414], [-3.164, 8.033, -12.39], [0.03, 1.273, -12.366], [-1.597, 4.749, -11.482], [1.584, 4.866, -11.434], [-4.8, 4.843, -11.366], [-1.621, 1.549, -11.352], [-4.799, 8.13, -11.299], [-1.578, 7.986, -11.293], [-8.0, 4.741, -11.27], [-7.993, 6.436, -10.279], [-1.601, 3.193, -10.276], [-1.605, 6.353, -10.24], [-4.821, 6.45, -10.24], [-4.787, 3.219, -10.202], [1.553, 6.392, -10.185], [-7.969, 3.221, -10.089], [0.004, 3.214, -9.126], [-3.208, 6.403, -9.097], [-6.413, 6.427, -9.094], [-3.184, 3.21, -9.088], [-0.027, 6.388, -9.06], [3.189, 6.405, -9.053], [-6.366, 3.211, -9.019], [-0.004, 1.618, -7.956], [-3.203, 4.808, -7.948], [-3.21, 1.601, -7.95], [-0.007, 4.79, -7.944], [-3.184, 7.998, -7.934], [-6.416, 8.008, -7.933], [-6.396, 4.829, -7.933], [-8.012, 4.814, -6.812], [-1.604, 1.608, -6.813], [-4.802, 8.008, -6.808], [-1.604, 4.804, -6.806], [1.596, 4.799, -6.803], [-4.799, 4.817, -6.801], [-1.593, 8.008, -6.796], [-1.608, 3.204, -5.671], [-1.595, 6.406, -5.668], [-8.015, 6.408, -5.667], [1.603, 6.41, -5.677], [-4.806, 3.208, -5.671], [-4.8, 6.413, -5.665], [-8.01, 3.206, -5.677], [0.001, 0.0, -4.539], [-0.003, 3.204, -4.534], [-6.409, 3.206, -4.536], [-6.408, 6.409, -4.534], [0.004, 6.409, -4.534], [-3.206, 3.205, -4.533], [-3.2, 6.41, -4.532], [0.0, 1.602, -3.399], [0.0, 4.807, -3.399], [-6.409, 4.807, -3.399], [-6.409, 8.012, -3.399], [-3.205, 1.602, -3.399], [-3.205, 4.807, -3.399], [-3.205, 8.012, -3.399], [-4.807, 8.012, -2.266], [-8.012, 4.807, -2.266], [-4.807, 1.602, -2.266], [-4.807, 4.807, -2.266], [1.602, 4.807, -2.266], [-1.602, 1.602, -2.266], [-1.602, 4.807, -2.266], [-8.012, 3.205, -1.133], [-8.012, 6.409, -1.133], [-4.807, 3.205, -1.133], [-4.807, 6.409, -1.133], [1.602, 6.409, -1.133], [-1.602, 3.205, -1.133], [-1.602, 6.409, -1.133], [-3.205, 6.409, 0.0], [-6.409, 3.205, 0.0], [0.0, 6.409, 0.0], [-3.205, 3.205, 0.0], [-6.409, 6.409, 0.0], [-9.614, 3.205, 0.0], [0.0, 3.205, 0.0], [-3.205, 8.012, 1.133], [-6.409, 4.807, 1.133], [-3.205, 1.602, 1.133], [-3.205, 4.807, 1.133], [-6.409, 8.012, 1.133], [0.0, 1.602, 1.133], [0.0, 4.807, 1.133], [-1.602, 4.807, 2.266], [-4.807, 1.602, 2.266], [1.602, 4.807, 2.266], [-1.602, 1.602, 2.266], [-4.807, 4.807, 2.266], [-4.807, 8.012, 2.266], [-8.012, 4.807, 2.266], [-1.602, 6.409, 3.399], [-4.807, 3.205, 3.399], [1.602, 6.409, 3.399], [-1.602, 3.205, 3.399], [-4.807, 6.409, 3.399], [-8.012, 3.205, 3.399], [1.602, 3.205, 3.399], [0.004, 3.19, 4.541], [0.002, 6.4, 4.528], [-6.415, 6.419, 4.541], [-9.61, 3.192, 4.544], [-3.204, 3.202, 4.525], [-3.202, 6.42, 4.524], [-6.416, 3.224, 4.539], [0.007, 4.796, 5.666], [-3.194, 1.592, 5.656], [-6.412, 8.004, 5.702], [0.009, 1.579, 5.682], [-3.208, 4.813, 5.644], [-3.218, 8.027, 5.658], [-6.424, 4.834, 5.688], [-4.81, 1.63, 6.751], [-1.608, 4.776, 6.767], [-4.799, 4.871, 6.783], [-1.593, 1.55, 6.804], [-4.797, 8.015, 6.837], [1.587, 4.792, 6.842], [-8.024, 4.806, 6.857], [-1.628, 6.412, 7.831], [-4.788, 3.273, 7.853], [-1.596, 3.144, 7.907], [-7.993, 3.187, 7.993], [1.597, 6.376, 8.005], [1.558, 3.208, 8.014], [-4.792, 6.434, 8.014], [-3.203, 3.223, 8.978], [-0.095, 6.392, 9.011], [-6.318, 3.216, 9.044], [-3.126, 6.418, 9.118], [-6.442, 6.421, 9.124], [-6.386, 9.578, 9.17], [-0.077, 3.184, 9.176], [-3.653, 1.625, 10.014], [-2.778, 4.752, 10.14], [-2.689, 8.068, 10.174], [-6.366, 4.809, 10.177], [-0.51, 4.861, 10.18], [0.001, 1.546, 10.314], [-6.382, 7.951, 10.321], [-7.92, 4.601, 11.838], [-5.42, 5.08, 12.266], [-3.293, 1.836, 12.272], [-5.165, 7.44, 12.299], [2.108, 5.139, 12.317], [-0.266, 5.713, 12.355], [-0.996, 1.122, 12.36], [-3.171, 4.258, 12.371], [-5.925, 2.556, 12.37], [0.512, 1.874, 14.234], [-1.341, 7.446, 14.248], [0.865, 4.215, 14.26], [-6.709, 4.288, 14.304], [-1.702, 5.06, 14.289], [-6.223, 9.078, 14.312], [-4.111, 5.898, 14.342], [-1.951, 2.683, 14.333], [-3.813, 8.269, 14.392], [-3.245, 1.825, 16.239], [-5.415, 5.1, 16.271], [2.074, 5.064, 16.262], [-0.344, 5.805, 16.242], [-5.617, 2.648, 16.276], [-7.816, 5.832, 16.278], [-0.834, 1.09, 16.27], [-3.016, 4.275, 16.287], [-5.148, 7.543, 16.32], [-1.671, 5.017, 18.214], [-3.775, 8.306, 18.25], [0.463, 1.873, 18.262], [-1.963, 2.588, 18.253], [-4.044, 5.896, 18.212], [-6.249, 9.087, 18.286], [0.758, 4.282, 18.223], [-1.375, 7.453, 18.24], [-6.718, 4.298, 18.232], [-3.285, 1.788, 20.237], [-5.35, 5.131, 20.138], [1.987, 5.109, 20.222], [-0.395, 5.765, 20.201], [-5.655, 2.682, 20.189], [-7.769, 5.888, 20.19], [-0.82, 1.134, 20.302], [-3.073, 4.246, 20.151], [-5.07, 7.519, 20.206]]}, "structure_relaxed_in_r2scan": {"lattice_angstrom": [[3.205, 6.409, 0.0], [-9.614, 3.205, 0.0], [-1.244, 2.973, 38.278]], "species": ["Si", "Si", "Pt", "Si", "Pt", "Pt", "Pt", "Pt", "Pt", "Pt", "Si", "Pt", "Pt", "Pt", "Pt", "Si", "P", "P", "P", "P", "P", "P", "P", "B", "B", "B", "B", "B", "B", "B", "P", "P", "P", "P", "P", "P", "P", "B", "B", "B", "B", "B", "B", "B", "P", "P", "P", "P", "P", "P", "P", "B", "B", "B", "B", "B", "B", "B", "P", "P", "P", "P", "P", "P", "P", "B", "B", "B", "B", "B", "B", "B", "P", "P", "P", "P", "P", "P", "P", "B", "B", "B", "B", "B", "B", "B", "P", "P", "P", "P", "P", "P", "P", "B", "B", "B", "B", "B", "B", "B", "P", "P", "P", "P", "P", "P", "P", "B", "B", "B", "B", "B", "B", "B", "P", "P", "P", "P", "P", "P", "P", "B", "B", "B", "B", "B", "B", "B", "P", "P", "P", "P", "P", "P", "P", "B", "B", "B", "B", "B", "B", "B", "P", "P", "P", "P", "P", "P", "P", "B", "B", "B", "B", "B", "B", "B", "P", "P", "P", "P", "P", "P", "P", "Pt", "Si", "Si", "Pt", "Si", "Pt", "Pt", "Pt", "Pt", "Si", "Pt", "Pt", "Pt", "Si", "Pt", "Pt", "Pt", "Si", "Si", "Si", "Si", "Pt", "Pt", "Pt", "Pt", "Pt", "Pt", "Si", "Si", "Si", "Pt", "Pt", "Pt", "Pt", "Pt", "Pt", "Si", "Si", "Si", "Pt", "Pt", "Pt", "Pt", "Pt", "Pt"], "cartesian_positions_angstrom": [[-0.499, 1.986, -16.236], [-4.233, 8.213, -16.135], [-0.228, 4.486, -16.154], [-2.524, 5.381, -16.14], [-5.104, 5.849, -16.126], [-7.904, 4.273, -16.038], [2.114, 6.085, -16.027], [-1.833, 7.88, -16.059], [-2.652, 2.956, -16.031], [-5.928, 7.827, -14.495], [-6.899, 5.725, -14.382], [-0.227, 6.304, -14.175], [0.327, 2.806, -14.096], [-6.144, 3.118, -14.128], [-3.239, 6.551, -14.086], [-3.732, 3.061, -13.973], [0.023, 4.692, -12.623], [-3.262, 4.84, -12.569], [-3.232, 1.454, -12.49], [-6.437, 4.736, -12.417], [-6.378, 8.564, -12.423], [-3.153, 8.043, -12.374], [0.03, 1.284, -12.354], [-1.6, 4.752, -11.457], [1.597, 4.854, -11.414], [-4.802, 4.836, -11.365], [-1.624, 1.547, -11.35], [-4.794, 8.122, -11.31], [-1.57, 7.984, -11.297], [-8.002, 4.746, -11.26], [-7.995, 6.43, -10.257], [-1.608, 3.185, -10.262], [-1.605, 6.356, -10.231], [-4.819, 6.445, -10.236], [-4.782, 3.214, -10.202], [1.558, 6.39, -10.181], [-7.974, 3.215, -10.091], [0.0, 3.211, -9.117], [-3.207, 6.402, -9.094], [-6.41, 6.424, -9.091], [-3.189, 3.206, -9.082], [-0.026, 6.389, -9.06], [3.19, 6.403, -9.047], [-6.367, 3.206, -9.026], [-0.004, 1.612, -7.95], [-3.205, 4.806, -7.946], [-3.208, 1.599, -7.944], [-0.006, 4.793, -7.942], [-3.184, 7.999, -7.931], [-6.418, 8.007, -7.93], [-6.396, 4.823, -7.933], [-8.012, 4.814, -6.81], [-1.604, 1.607, -6.81], [-4.802, 8.006, -6.807], [-1.604, 4.804, -6.806], [1.596, 4.798, -6.801], [-4.8, 4.812, -6.799], [-1.594, 8.007, -6.796], [-1.609, 3.204, -5.67], [-1.594, 6.406, -5.667], [-8.014, 6.408, -5.666], [1.603, 6.408, -5.675], [-4.808, 3.204, -5.667], [-4.8, 6.409, -5.665], [-8.009, 3.205, -5.677], [0.002, -0.0, -4.539], [-0.004, 3.203, -4.534], [-6.41, 3.206, -4.534], [-6.408, 6.409, -4.534], [0.004, 6.408, -4.533], [-3.207, 3.205, -4.532], [-3.199, 6.41, -4.532], [0.0, 1.602, -3.399], [0.0, 4.807, -3.399], [-6.409, 4.807, -3.399], [-6.409, 8.012, -3.399], [-3.205, 1.602, -3.399], [-3.205, 4.807, -3.399], [-3.205, 8.012, -3.399], [-4.807, 8.012, -2.266], [-8.012, 4.807, -2.266], [-4.807, 1.602, -2.266], [-4.807, 4.807, -2.266], [1.602, 4.807, -2.266], [-1.602, 1.602, -2.266], [-1.602, 4.807, -2.266], [-8.012, 3.205, -1.133], [-8.012, 6.409, -1.133], [-4.807, 3.205, -1.133], [-4.807, 6.409, -1.133], [1.602, 6.409, -1.133], [-1.602, 3.205, -1.133], [-1.602, 6.409, -1.133], [-3.205, 6.409, 0.0], [-6.409, 3.205, 0.0], [0.0, 6.409, 0.0], [-3.205, 3.205, 0.0], [-6.409, 6.409, 0.0], [-9.614, 3.205, 0.0], [0.0, 3.205, 0.0], [-3.205, 8.012, 1.133], [-6.409, 4.807, 1.133], [-3.205, 1.602, 1.133], [-3.205, 4.807, 1.133], [-6.409, 8.012, 1.133], [0.0, 1.602, 1.133], [0.0, 4.807, 1.133], [-1.602, 4.807, 2.266], [-4.807, 1.602, 2.266], [1.602, 4.807, 2.266], [-1.602, 1.602, 2.266], [-4.807, 4.807, 2.266], [-4.807, 8.012, 2.266], [-8.012, 4.807, 2.266], [-1.602, 6.409, 3.399], [-4.807, 3.205, 3.399], [1.602, 6.409, 3.399], [-1.602, 3.205, 3.399], [-4.807, 6.409, 3.399], [-8.012, 3.205, 3.399], [1.602, 3.205, 3.399], [0.003, 3.193, 4.54], [0.0, 6.402, 4.53], [-6.416, 6.418, 4.541], [-9.612, 3.193, 4.544], [-3.205, 3.204, 4.527], [-3.203, 6.419, 4.526], [-6.416, 3.222, 4.539], [0.005, 4.798, 5.668], [-3.201, 1.595, 5.656], [-6.414, 8.005, 5.704], [0.007, 1.582, 5.68], [-3.208, 4.815, 5.648], [-3.222, 8.025, 5.659], [-6.427, 4.834, 5.685], [-4.819, 1.632, 6.754], [-1.609, 4.777, 6.774], [-4.804, 4.865, 6.781], [-1.596, 1.556, 6.8], [-4.798, 8.012, 6.842], [1.582, 4.794, 6.843], [-8.026, 4.809, 6.853], [-1.632, 6.416, 7.839], [-4.804, 3.274, 7.856], [-1.603, 3.143, 7.909], [-8.002, 3.195, 7.989], [1.592, 6.383, 7.992], [1.56, 3.207, 8.013], [-4.799, 6.426, 8.012], [-3.218, 3.215, 8.974], [-0.089, 6.397, 9.011], [-6.341, 3.23, 9.056], [-3.14, 6.414, 9.117], [-6.448, 6.413, 9.12], [-6.396, 9.578, 9.153], [-0.076, 3.169, 9.176], [-3.664, 1.625, 10.002], [-2.783, 4.749, 10.12], [-2.726, 8.068, 10.166], [-6.351, 4.824, 10.204], [-0.509, 4.856, 10.16], [-0.008, 1.533, 10.298], [-6.41, 7.957, 10.298], [-7.947, 4.646, 11.866], [-5.341, 5.141, 12.266], [-3.329, 1.863, 12.26], [-5.064, 7.521, 12.209], [2.104, 5.083, 12.293], [-0.33, 5.705, 12.327], [-1.051, 1.069, 12.339], [-3.048, 4.283, 12.346], [-5.792, 2.616, 12.342], [0.495, 1.842, 14.213], [-1.331, 7.435, 14.26], [0.904, 4.177, 14.219], [-6.684, 4.299, 14.282], [-1.672, 5.049, 14.326], [-6.204, 9.059, 14.282], [-4.08, 5.936, 14.32], [-1.935, 2.68, 14.332], [-3.794, 8.302, 14.352], [-3.239, 1.826, 16.233], [-5.4, 5.097, 16.248], [2.093, 5.047, 16.249], [-0.302, 5.804, 16.243], [-5.617, 2.652, 16.262], [-7.81, 5.823, 16.261], [-0.832, 1.061, 16.25], [-3.017, 4.274, 16.274], [-5.14, 7.54, 16.298], [-1.657, 5.036, 18.206], [-3.771, 8.31, 18.228], [0.478, 1.845, 18.266], [-1.916, 2.605, 18.228], [-4.039, 5.903, 18.187], [-6.233, 9.08, 18.276], [0.752, 4.253, 18.219], [-1.359, 7.465, 18.225], [-6.712, 4.303, 18.227], [-3.256, 1.816, 20.199], [-5.332, 5.124, 20.134], [2.001, 5.086, 20.209], [-0.344, 5.8, 20.195], [-5.643, 2.686, 20.167], [-7.762, 5.871, 20.211], [-0.82, 1.118, 20.301], [-3.053, 4.262, 20.123], [-5.077, 7.502, 20.187]]}}], "notes_on_the_results": {"notes": ["in cell 1 the two interfaces together are rich in the semiconductor's anions, as the search could choose among a face's endings and add atoms; a real contact with fewer to draw on could have another barrier", "the search could add or remove atoms at the chemical potentials given, as if from a reservoir, and the interface energy includes what that gained; had the two crystals been their only source, with pure elements left over, the same cells would give 1.81 J/m², or less if those elements reacted in turn", "the learned potential has this contact's own cell up to 4% from r²SCAN's, so its choice of cells, and the strain energy that the interface energy rests on, are less sure"]}, "run_times": ["structure search with the learned potential PET-MAD (208 atoms): 949 s on 16 vCPUs (AMD EPYC).", "r²SCAN relaxation in our DFT code (208 atoms): 175 s on 16 vCPUs (AMD EPYC).", "r²SCAN single point in our DFT code (208 atoms): 1,574 s on 16 vCPUs (Intel Xeon)."]}